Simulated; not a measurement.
{"reaction": "Co(MeCp)(chd) + H2 → CoH(chd) + MeCpH", "what": "Exchange of MeCp in (1,3-cyclohexadiene)(methylcyclopentadienyl)cobalt with H2, in the gas", "ligands": {"MeCp": "methylcyclopentadienyl", "chd": "1,3-cyclohexadiene"}, "about": "Each species is calculated as one uncharged molecule in vacuum, in its lowest form found, whatever its form in a real solid, liquid or vapour. Molecules are chosen to fill series, and some have never been made.", "series": ["Exchange of MeCp in M(MeCp)(chd) with H2, in the gas", "Exchange of X in Co(chd)X with H2, in the gas"], "method": {"program": "The DFT code, in Gaussian basis sets, with all electrons and scalar relativity (X2C).", "structures": "Shapes, conformers and spins were searched with the learned potential OrbMol-v2. The lowest few of each spin were then relaxed in PBE0-D3(BJ), which also gave the harmonic vibrations. That used x2c-TZVPPall on C and H, and the energies' basis on other atoms.", "energies": "Single points on those structures, each with a search for lower electronic states, in x2c-TZVPPall (quadruple zeta from K on) with added diffuse functions, and with no counterpoise correction. Open shells are unrestricted, and so is a singlet where that lowers it. Each species has the spin that is lowest in ωB97M-V, which is the main method. ωB97M(2) is a double hybrid. Its second-order term can fail badly for a partly filled d shell, above all in the first row.", "CCSD(T)": "On restricted Hartree–Fock orbitals, in x2c-TZVPPall, plus MP2's change on going to x2c-QZVPPall with added diffuse functions. Hf to Hg instead have cc-pwCVTZ-PP and cc-pwCVQZ-PP, with core potentials. The valence is correlated, with any shells just under it, and the rest is frozen. It isn't extrapolated to a complete basis.", "thermal_terms": "An ideal gas at 1 bar, of rigid rotors with PBE0-D3(BJ)'s unscaled harmonic vibrations. The entropy of modes under about 100 cm⁻¹ is damped by Grimme's formula. Only one conformer counts, so entropies and free energies of floppy molecules are rough. All the methods share these terms, and the spin–orbit shift.", "charges_and_bond_orders": "Intrinsic charges and spin populations come from the DFT code's own form of intrinsic atomic orbitals, and bond orders are Wiberg–Mayer indices in similar orbitals.", "spin_orbit_coupling": "Only degenerate radicals' first-order lowering is counted, from their PBE0 orbitals, or for a free atom from the DFT code's built-in PBE atom."}, "check_against_measurements": "This reaction counts as unchecked, as the check had too few cases like it. On 30 measured exchange enthalpies (nearly all the mean, per ligand, of replacing all of a centre's halides, methyls or hydrides with HF or water), ωB97M-V is off by a mean of 5 kJ/mol (11%), and passes the marks that were set beforehand.", "check_of_the_search": "Of 139 random reactions that were searched again, with 2.5 times the effort and other random starts, 0 of 263 species and 2 of 32 saddles came out over 4 kJ/mol lower. The largest fall in a barrier was 41 kJ/mol (13%). The reaction enthalpies moved by a mean of 0.1 kJ/mol (0.04%). That leaves out 1 whose repeat hadn't ended.", "doubts": ["Some of these results are doubtful; see the notes after them."], "products_less_reactants": {"enthalpy_at_298_K_kJ_per_mol": {"ωB97M-V": 184.7, "PBE0-D3(BJ)": 182.8, "r²SCAN-D4": 239.4, "ωB97M(2)": 401.0, "CCSD(T)": 275.8}, "agreement": "The 5 values agree on its sign. They span 218 kJ/mol, or 118% of ωB97M-V's.", "its_parts_kJ_per_mol": {"ωB97M-V electronic energy": 181.0, "spin–orbit shift": 0.0, "PBE0-D3(BJ) zero-point energy": 6.6, "heating to 298 K": -2.9}, "PBE0-D3(BJ)_entropy_at_298_K_J_per_mol_K": 96, "ωB97M-V_Gibbs_energy_at_1_bar_kJ_per_mol": {"298 K": 156, "500 K": 136, "700 K": 118}, "D3(BJ)_dispersion's_part_of_PBE0's_value_kJ_per_mol": 18.6}, "barrier": {"path": "One step, in the reactant's spin, in which one molecule of the co-reactant binds to the centre, and passes a hydrogen to the leaving ligand's donor atom. No other mechanism was searched, and one may be faster. Oxidative addition followed by reductive elimination, a common path on a centre with d electrons to spare, wasn't searched. No saddle in the product's spin was searched, nor the crossing to it, so the real rate may be higher or lower by powers of ten.", "search": "It's the lowest found in 24 tries with the learned potential OrbMol-v2, refined in PBE0-D3(BJ). It was followed downhill to both sides in PBE0-D3(BJ) too.", "check_against_measurements": "This kind of step is unchecked, as the check had no such case. A check on 9 measured activation energies (of β-hydride elimination from alkyls of B, Al and Ga, and of the decay of SiH4, Si2H6 and GeH4) missed its marks, as only 5 gave a saddle in PBE0. With ωB97M-V added for such saddles, 9 of the same cases give one, and ωB97M-V is off by a mean of 10 kJ/mol (6.3%), and most on Si2H6, whose saddle lies under its products. Its changes between like molecules are 83% off, and too few are clear for a verdict.", "notes": ["The saddle is a singlet, and leads to products of that spin or to their complex. Reaching the triplet product needs a change of spin, and a saddle in that spin may lie lower."], "from_the_separate_reactants_to_the_saddle_without_tunnelling": {"enthalpy_at_298_K_kJ_per_mol": {"ωB97M-V": 207.5, "PBE0-D3(BJ)": 192.5, "r²SCAN-D4": 182.6, "ωB97M(2)": 207.1, "CCSD(T)": 202.9}, "agreement": "The 5 values agree on its sign. They span 25 kJ/mol, or 12% of ωB97M-V's.", "its_parts_kJ_per_mol": {"ωB97M-V electronic energy": 206.5, "spin–orbit shift": 0.0, "PBE0-D3(BJ) zero-point energy": 7.7, "heating to 298 K": -6.7}, "PBE0-D3(BJ)_entropy_at_298_K_J_per_mol_K": -119, "ωB97M-V_Gibbs_energy_at_1_bar_kJ_per_mol": {"298 K": 243, "500 K": 268, "700 K": 294}, "D3(BJ)_dispersion's_part_of_PBE0's_value_kJ_per_mol": -4.0}, "saddle_in_PBE0-D3(BJ)": {"imaginary_wavenumber_cm⁻¹": 981, "breaking": [{"bond": "H–H", "length_Å": 1.355, "order": 0.22}, {"bond": "Co–C", "length_Å": 2.215, "order": 0.18}], "forming": [{"bond": "C–H", "length_Å": 1.451, "order": 0.44}, {"bond": "Co–H", "length_Å": 1.493, "order": 0.42}], "moving_hydrogen's_intrinsic_charge_e": 0.09, "centre's_intrinsic_charge_e": 0.8, "atoms_Å": "Co 0.000 0.000 0.000; C 0.241 -2.110 0.629; C 1.463 -2.180 1.479; C 2.622 -3.059 1.186; C 1.380 -1.136 2.328; C 0.092 -0.464 2.162; C -0.708 -1.260 1.325; H -0.066 -2.919 -0.023; H 3.056 -2.834 0.205; H 2.342 -4.116 1.176; H 3.407 -2.925 1.932; H 2.160 -0.801 2.997; H -0.283 0.293 2.836; H -1.783 -1.300 1.254; C 0.451 1.450 -2.445; C 0.434 2.514 -1.346; C -0.242 1.963 -0.116; C -1.492 1.284 -0.239; C -1.516 0.330 -1.274; C -0.288 0.220 -1.980; H 0.002 1.827 -3.371; H 1.477 1.171 -2.689; H 1.450 2.820 -1.091; H -0.090 3.418 -1.681; H -0.080 2.519 0.802; H -2.290 1.358 0.490; H -2.329 -0.379 -1.377; H -0.166 -0.661 -2.603; H 1.486 0.092 -0.110; H 0.995 -1.170 -0.179"}}, "rates": {"method": "Transition-state theory for this one path, with no tunnelling or recrossing, for a free precursor molecule in 100 Pa of the co-reactant. It's capped where the step or its reverse would outrun the collisions of hard spheres 5 Å across. Oxidative addition followed by reductive elimination, a common path on a centre with d electrons to spare, wasn't searched. No saddle in the product's spin was searched, nor the crossing to it, so the real rate may be higher or lower by powers of ten. It's the forward rate alone, in the high-pressure limit, so a small molecule at a reactor's pressure can be far slower, and a surface far faster. The rates aren't checked against measurements, and an error of 10 kJ/mol changes one 8-fold at 300 °C. The methods share their entropies, whose error can be tenfold too, and isn't in the spread.", "200 °C": {"log10_of_the_rate_per_s": {"ωB97M-V": -19.2, "PBE0-D3(BJ)": -17.6, "r²SCAN-D4": -16.5, "ωB97M(2)": -32.5, "CCSD(T)": -18.7}, "spread_across_methods_in_powers_of_ten": 16.0, "in_ωB97M-V": {"set_by": "the saddle", "ΔH_kJ_per_mol": 205, "log10_of_the_prefactor_of_exp(−ΔH/RT)_per_s": 3.4}}, "300 °C": {"log10_of_the_rate_per_s": {"ωB97M-V": -15.2, "PBE0-D3(BJ)": -13.9, "r²SCAN-D4": -13.0, "ωB97M(2)": -24.8, "CCSD(T)": -14.8}, "spread_across_methods_in_powers_of_ten": 11.9, "in_ωB97M-V": {"set_by": "the saddle", "ΔH_kJ_per_mol": 204, "log10_of_the_prefactor_of_exp(−ΔH/RT)_per_s": 3.4}}, "400 °C": {"log10_of_the_rate_per_s": {"ωB97M-V": -12.4, "PBE0-D3(BJ)": -11.2, "r²SCAN-D4": -10.5, "ωB97M(2)": -19.5, "CCSD(T)": -12.0}, "spread_across_methods_in_powers_of_ten": 9.0, "in_ωB97M-V": {"set_by": "the saddle", "ΔH_kJ_per_mol": 204, "log10_of_the_prefactor_of_exp(−ΔH/RT)_per_s": 3.4}}}, "species": [{"species": "Co(MeCp)(chd)", "name": "(1,3-cyclohexadiene)(methylcyclopentadienyl)cobalt", "formula": "C12H15Co", "spin": "singlet", "spins_tried": ["singlet", "triplet"], "starts_relaxed": {"by the learned potential": 98, "by DFT, until clearly higher": 7}, "in_PBE0-D3(BJ)": {"bonds_to_the_centre": [{"ligand": "MeCp", "count": 1, "binds": "by 5 of its 5 possible donor atoms", "distances_Å": {"Co–C": [2.029, 2.031, 2.048, 2.079, 2.083]}, "sum_of_those_bonds'_orders": 1.2, "ligand's_intrinsic_charge_e": -0.42}, {"ligand": "chd", "count": 1, "binds": "by 4 of its 4 possible donor atoms", "distances_Å": {"Co–C": [1.953, 1.954, 1.998, 2.001]}, "sum_of_those_bonds'_orders": 1.8, "ligand's_intrinsic_charge_e": -0.43}], "angles_degrees": {"MeCp–Co–chd": [175]}, "centre's_charge_e": {"intrinsic": 0.85, "Bader": 0.66}, "dipole_moment_D": 0.63, "highest_filled_level_eV": -5.61, "orbital_gap_eV": 5.34, "zero_point_energy_kJ_per_mol": 625.0, "entropy_at_298_K_J_per_mol_K": 444, "strongest_harmonic_infrared_bands_[cm⁻¹,km/mol]": [[3008, 28], [3023, 126], [3047, 31], [3084, 36], [3144, 45]], "atoms_Å": "Co 0.000 0.000 0.000; C 0.807 -1.810 -0.436; C 1.346 -1.326 0.791; C 2.786 -1.092 1.088; C 0.266 -1.168 1.704; C -0.933 -1.534 1.048; C -0.600 -1.920 -0.276; H 1.371 -2.039 -1.326; H 3.335 -0.815 0.188; H 3.244 -1.997 1.495; H 2.915 -0.297 1.824; H 0.354 -0.801 2.715; H -1.927 -1.495 1.466; H -1.300 -2.223 -1.039; C -0.038 1.412 -2.514; C 1.282 1.807 -1.848; C 1.207 1.550 -0.364; C 0.059 1.913 0.390; C -1.166 1.552 -0.227; C -1.006 0.899 -1.478; H -0.478 2.260 -3.052; H 0.129 0.633 -3.261; H 2.111 1.232 -2.268; H 1.518 2.862 -2.035; H 2.157 1.585 0.163; H 0.098 2.273 1.410; H -2.110 1.621 0.299; H -1.886 0.398 -1.873"}}, {"species": "H2", "name": "hydrogen", "formula": "H2", "smiles": "[H][H]", "spin": "singlet"}, {"species": "CoH(chd)", "name": "(1,3-cyclohexadiene)hydridocobalt", "formula": "C6H9Co", "spin": "triplet", "⟨S²⟩_in_ωB97M-V": 2.092, "spins_tried": ["singlet", "triplet"], "electronic_energies_of_other_low_spins_over_this_one_kJ_per_mol": {"broken-symmetry singlet (a mixture of spins, with ⟨S²⟩ = 0.82 in ωB97M-V)": {"ωB97M-V": 61.6, "PBE0-D3(BJ)": 59.1, "r²SCAN-D4": 48.1, "ωB97M(2)": 18.6}}, "starts_relaxed": {"by the learned potential": 82, "by DFT, until clearly higher": 4}, "in_PBE0-D3(BJ)": {"bonds_to_the_centre": [{"ligand": "H", "count": 1, "distances_Å": {"Co–H": 1.555}, "bond_order": 0.68, "relaxed_force_constant_N_per_m": 193, "ligand's_intrinsic_charge_e": -0.42}, {"ligand": "chd", "count": 1, "binds": "by 4 of its 4 possible donor atoms", "distances_Å": {"Co–C": [2.092, 2.092, 2.127, 2.128]}, "sum_of_those_bonds'_orders": 1.15, "ligand's_intrinsic_charge_e": -0.41}], "angles_degrees": {"H–Co–chd": [152]}, "centre's_charge_e": {"intrinsic": 0.82, "Bader": 0.7}, "centre's_intrinsic_spin_population": 2.18, "dipole_moment_D": 2.69, "highest_filled_level_eV": -5.87, "orbital_gap_eV": 4.2, "zero_point_energy_kJ_per_mol": 341.3, "entropy_at_298_K_J_per_mol_K": 358, "strongest_harmonic_infrared_bands_[cm⁻¹,km/mol]": [[366, 35], [464, 112], [761, 43], [1832, 234], [3036, 56]], "atoms_Å": "Co 0.000 0.000 0.000; H -0.573 -1.386 -0.411; C 1.652 0.644 -2.078; C 2.539 -0.038 -1.009; C 2.078 0.205 0.409; C 1.396 1.364 0.751; C 0.577 1.997 -0.238; C 0.496 1.425 -1.500; H 2.262 1.337 -2.668; H 1.269 -0.096 -2.783; H 2.593 -1.113 -1.190; H 3.565 0.336 -1.096; H 2.577 -0.358 1.188; H 1.319 1.673 1.787; H -0.113 2.778 0.059; H -0.234 1.810 -2.202"}}, {"species": "MeCpH", "name": "1-methylcyclopentadiene", "formula": "C6H8", "smiles": "CC1=CC=CC1", "spin": "singlet"}], "notes_on_the_results": {"doubts": ["ωB97M-V's reaction energy is 91 kJ/mol below CCSD(T)'s 272 (both electronic), so the main value is unsure.", "The reaction energy by ωB97M(2) lies 162 kJ/mol outside the range of ωB97M-V, PBE0-D3(BJ) and r²SCAN-D4. Either side may be wrong, as where one determinant describes a species badly.", "CCSD(T) is unsure for Co(MeCp)(chd), whose T1 diagnostic is 0.041.", "CCSD(T) is unsure for the saddle, whose T1 diagnostic is 0.043."]}, "run_times": ["search over shapes, conformers and spins, with the learned potential OrbMol-v2, 4 runs (2 to 28 atoms): 10 to 520 s each on 4 vCPUs (AMD EPYC).", "PBE0-D3(BJ) relaxations and vibrations, in the DFT code (28 atoms): 1,432 s on 16 vCPUs (AMD EPYC).", "single points in four functionals, with PBE0's charges and bond orders, in the DFT code, 2 runs (28 to 30 atoms): 626 to 641 s each on 16 vCPUs (AMD EPYC).", "PBE0-D3(BJ) relaxations and vibrations, in the DFT code, 2 runs (2 to 14 atoms): 3 to 38 s each on 4 vCPUs (AMD EPYC).", "single points in four functionals, with PBE0's charges and bond orders, in the DFT code, 2 runs (2 to 14 atoms): 10 to 54 s each on 4 vCPUs (AMD EPYC).", "PBE0-D3(BJ) relaxations and vibrations, in the DFT code (16 atoms): 716 s on 8 vCPUs (AMD EPYC).", "single points in four functionals, with PBE0's charges and bond orders, in the DFT code, 2 runs (16 atoms): 278 to 411 s each on 8 vCPUs (AMD EPYC).", "CCSD(T) in a triple-zeta basis, and MP2 in a quadruple-zeta one, in the DFT code, 2 runs (28 to 30 atoms): 77 to 99 s each on one H200.", "CCSD(T) in a triple-zeta basis, and MP2 in a quadruple-zeta one, in the DFT code (2 atoms): 3 s on 4 vCPUs (AMD EPYC).", "CCSD(T) in a triple-zeta basis, and MP2 in a quadruple-zeta one, in the DFT code, in which at least one calculation stopped for want of memory (16 atoms): 269 s on 16 vCPUs (AMD EPYC).", "CCSD(T) in a triple-zeta basis, and MP2 in a quadruple-zeta one, in the DFT code (16 atoms): 909 s on 32 vCPUs (AMD EPYC).", "CCSD(T) in a triple-zeta basis, and MP2 in a quadruple-zeta one, in the DFT code (14 atoms): 27 s on 16 vCPUs (AMD EPYC).", "search for the saddle point, with the learned potential OrbMol-v2 (30 atoms): 878 s on 4 vCPUs (AMD EPYC).", "PBE0-D3(BJ) saddle search and vibrations, in the DFT code (30 atoms): 1,128 s on 16 vCPUs (AMD EPYC)."]}